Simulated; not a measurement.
{"formula": "PrScSi", "space_group": "I4/mmm", "property": "Bader charges", "method": {"name": "r²SCAN, with Bader's analysis of the density", "program": "our DFT code", "known_error": "In our tests on ten compounds of lanthanides with 4f in the core, our DFT code's charge on the lanthanide was 0.03 to 0.08 e higher than VASP's, and no other element's differed by more."}, "notes": ["A Bader charge is not an oxidation state: in a salt it's usually smaller, and in an alloy it also counts how the atoms share the space.", "Our own script averages the atoms' charges, and gives any maximum of the density on a bond between two like atoms of a non-metal or metalloid to those atoms.", "Electrons between the atoms, as in an electride, count as an atom's unless the density has a maximum there.", "The remaining notes are on the crystal's structure and ground state.", "Pr is calculated as trivalent, with its 4f electrons held in the core, so their moment and levels are left out. Its PAW file is pslibrary's, regenerated with an added f projector that was set by agreement with VASP.", "r²SCAN can give a metal moments that are too large, or that the real one lacks, and can choose the wrong order."], "structure": {"cell": {"a": 4.317, "c": 16.047}, "sites": [["Pr", "4e", 0, 0, 0.1773], ["Sc", "4c", 0, 0.5, 0], ["Si", "4e", 0, 0, 0.3803]], "relaxed_in": "r²SCAN", "starting_structure": "a calculated one from the Materials Project"}, "values": {"mean_charges_e": {"Pr": 1.24, "Sc": 1.08, "Si": -2.25}, "mean_basin_volumes_Å3": {"Pr": 24.8, "Sc": 15.2, "Si": 34.1}, "electrons_outside_the_atoms_per_formula_unit": 0.07}, "ground_state": {"method": "r²SCAN", "program": "our DFT code", "energy_above_hull_meV_per_atom": 0, "magnetic_order_without_4f_moments": "ferromagnetic"}, "notes_on_the_results": {"notes": ["The density has maxima away from the nuclei, whose 0.07 electrons per formula unit belong to no atom."]}, "run_times": {"this_property": ["Our DFT code, r²SCAN single point with Bader charges (6 atoms, 576 k-points, spin-polarised): 50 s on 4 vCPUs (AMD EPYC)."]}}